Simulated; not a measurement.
{"formula": "BiTaO4", "space_group": "Pnna", "property": "band gap's change with temperature", "method": {"name": "the non-adiabatic theory of Allen, Heine and Cardona, with r²SCAN's electrons and harmonic phonons from displaced atoms in a supercell", "program": "VASP 6.6.1, with our DFT code for the Born charges and the electronic permittivity; UPET 0.3.1 for the learned potentials; phonopy 4.13.0 to test the phonons; and our own scripts for the force constants, the longest polar waves and Fröhlich's estimate", "known_error": "In our tests on tetrahedral group IV, III–V and II–VI semiconductors, 12 slopes near 300 K were typically 12% off measurement, mostly too gentle, and 15 zero-point shifts 40% off (most against the values in Miglio et al., arXiv:2011.12765), mostly too large in size, but other crystals may err far more: in LiH the method missed nearly all of the gap's measured fall from 0 to 300 K."}, "notes": ["The phonons were calculated in one supercell, of 96 atoms and with one wave vector for its electrons, and interpolated to a mesh of 14×6×16, with a correction for longer polar waves.", "A broadening of the levels by 20 meV leaves the polar phonons' part of the slope unsure by about 20%, and usually too steep.", "With Ta and Bi, spin–orbit coupling can change an edge and its shift.", "Each shift, and each change of the cell, is from the static crystal, whose atoms are at rest. A band edge's shift is positive upward in energy. The edges' wave vectors are the ground state's, and a real or warm crystal may order its valleys otherwise. Excitons, spin–orbit coupling and the phonons' anharmonicity are left out.", "Fröhlich's binding, αħω, is what the field of the polar phonons alone would give a carrier at its band edge, and is only for comparison. Its mass is the square of the mean of √m over directions and over the edge's bands, a polar phonon's energy from the edge.", "A band edge's k is in the reciprocal vectors of the cell that is given.", "The remaining notes are on the crystal's structure and ground state.", "With spin–orbit coupling a gap in r²SCAN is usually too narrow, so it needn't be nearer the real one than the gap without."], "caution": "Some of these results are doubtful; see the notes after them.", "structure": {"cell": {"a": 5.66, "b": 11.801, "c": 4.985}, "sites": [["Bi", "4c", 0.25, 0, 0.2209], ["Ta", "4d", 0.6361, 0.25, 0.25], ["O", "8e", 0.0849, 0.0977, 0.9123], ["O", "8e", 0.1435, 0.6959, 0.0058]], "relaxed_in": "r²SCAN", "starting_structure": "a measured one from the Crystallography Open Database"}, "values": {"slope_at_300_K_meV_per_K": null, "zero_point_shift_meV": null, "shift_at_300_K_meV": null}, "ground_state": {"method": "r²SCAN", "program": "our DFT code", "energy_above_hull_meV_per_atom": 0, "band_gap_eV": 3.54, "band_gap_with_spin_orbit_eV": 3.27, "magnetic_order": "none"}, "notes_on_the_results": {"notes": ["No value is given.", "In r²SCAN a phonon branch is imaginary or nearly so between the wave vectors that were calculated.", "Either the crystal is close to a distortion or the interpolation fails, and harmonic averages can't be trusted.", "The run's numbers follow all the same, and may be far off.", "At a fixed lattice, zero-point motion moves the valence edge (at Γ) by +252 meV and the conduction edge (at a point near k = (0.19, 0, 0)) by −180, and so the gap by −433.", "At 300 K these are +320, −216 and −535 meV.", "For comparison, the long-range field of polar phonons alone would bind a hole by 283 meV (α = 4.4, with ⟨√m⟩² = 3 electron masses), and an electron by 164 meV (α = 2.5, with ⟨√m⟩² = 1 electron masses).", "That is Fröhlich's αħω, with ε∞ = 5.4, ε₀ = 55.0 and a mean polar phonon of 65 meV.", "The phonons' mean energy is 41 meV.", "The atoms' root mean square displacements along one axis at 0 and 300 K are, in pm: O 5.8 and 9.4; Ta 2.7 and 6.3; Bi 3.2 and 8.4.", "The crystal distorts, or has imaginary modes at rest or under a slight strain, in the learned potential PET-OMAD, which relaxes the structure in place of DFT.", "The thermal expansion is left out, since in the learned potential PET-MAD, which relaxes the structure in place of DFT, the crystal's phonons, averaged over its pulls and pushes, have an imaginary mode of 42i cm⁻¹.", "It may be unstable, or turn so under a slight strain, but a potential can also invent such a mode.", "Without the expansion there are no totals.", "At a fixed lattice, the gap changes by −0.597 meV/K near 300 K.", "None of these shifts is settled.", "Halving that mesh moves the shifts at 0 and 300 K by 10 and 6 meV, and the slope by 0.01 meV/K.", "Some phonons come out imaginary or next to zero from the interpolation, and the imaginary ones are left out.", "A second run, in a wider supercell, could outlast the 20 hours that a run is given here.", "In VASP's runs for the vibrations, the gap between the wave vectors of the ground state's edges is 3.49 eV before any shift.", "The remaining notes are on the crystal's structure and ground state.", "Without spin–orbit coupling, a wide gap in r²SCAN of an oxide of Bi is typically within about 10% of the measured edge of absorption."]}, "run_times": {"this_property": ["Our DFT code, r²SCAN single point (24 atoms, 24 k-points): 12 s on 4 vCPUs (AMD EPYC).", "Our DFT code, r²SCAN DFPT permittivity and Born charges with their ground state (24 atoms, 24 k-points, further k-points of its own for the field's response): 31 s on 16 vCPUs (AMD EPYC).", "The learned potential PET-OMAD, relaxation, and quasi-harmonic phonons in supercells (24-atom unit cell): 7.7 min on 4 vCPUs (AMD EPYC).", "The learned potential PET-MAD, relaxation, and quasi-harmonic phonons in supercells (24-atom unit cell): 11 min on 4 vCPUs (AMD EPYC)."]}}